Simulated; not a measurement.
{"formula": "SrTa2O6", "space_group": "P-31m", "property": "elastic stiffness", "method": {"name": "r²SCAN, from the stresses under strains of about 1% with the atoms relaxed, at 0 K", "program": "dft", "known_error": "In our tests of r²SCAN on semiconductors and insulators without moments, the bulk modulus was typically 6% from the measured one (167 crystals), and the shear modulus 4%, mostly too high (57)."}, "notes": ["The constants are the independent ones, in Voigt's notation, with x along a and y in the plane of a and b.", "The first three moduli are a polycrystal's, as Hill's means of Reuss's and Voigt's bounds, and they give the sound speeds and the Debye temperature. The hydrostatic bulk modulus is a single crystal's, in the limit of zero pressure. The minimum conductivity is Cahill's estimate of what vibrations alone would carry in the same solid fully disordered, at high temperature, and isn't the crystal's.", "An elastically stable crystal can still have unstable vibrations.", "The values leave out spin–orbit coupling.", "The remaining notes are on the crystal's structure and ground state.", "In a wide-gap oxide of Ti, V, Nb, Ta, Mo or W, the gap in r²SCAN is typically 0 to 15% below the measured edge of absorption, by our tests."], "caution": "Some of these results are doubtful; see the notes after them.", "values": {"bulk_modulus_GPa": 105, "shear_modulus_GPa": 47.0, "young_modulus_GPa": 123, "poisson_ratio": 0.31, "elastically_stable": true, "elastic_constants_GPa": {"C11": 253, "C12": 132, "C13": 54.9, "C33": 100, "C44": 38.6, "C15": 17.0}, "density_g_per_cm3": 6.98, "hydrostatic_bulk_modulus_GPa": 88.9, "bulk_modulus_bounds_GPa": [88.9, 121], "shear_modulus_bounds_GPa": [42.0, 51.9], "universal_anisotropy_index": 1.5, "bulk_over_shear_modulus": 2.23, "young_moduli_along_x_y_z_GPa": [160, 160, 84.3], "linear_compressibilities_along_x_y_z_per_TPa": [1.39, 1.39, 8.47], "longitudinal_sound_speed_km_per_s": 4.9, "transverse_sound_speed_km_per_s": 2.59, "mean_sound_speed_km_per_s": 2.9, "debye_temperature_K": 355, "minimum_lattice_thermal_conductivity_W_per_m_K": 0.95}, "structure": {"cell": {"a": 5.314, "c": 5.305}, "sites": [["Sr", "1a", 0, 0, 0], ["Ta", "2d", "1/3", "2/3", 0.5], ["O", "6k", 0.3817, 0, 0.2934]], "relaxed_in": "r²SCAN", "starting_structure": "a calculated one from the Alexandria database"}, "ground_state": {"method": "r²SCAN", "program": "dft", "energy_above_hull_meV_per_atom": 36, "magnetic_order": "none"}, "notes_on_the_results": {"notes": ["The crystal is so anisotropic that its polycrystal's bulk modulus, and what follows from that, is only a rough guide.", "The remaining notes are on the crystal's structure and ground state.", "The crystal lies 36 meV per atom above another structure of this formula, a measured one (COD 1534928) in space group Pnma."]}, "run_times": {"this_property": ["r²SCAN relaxation in a fixed cell for the elastic constants, 4 runs (9 atoms, 150 k-points): from 9 s (4 steps) to 12 s (5 steps) on 16 vCPUs (AMD EPYC), summing to 43 s.", "r²SCAN relaxation in a fixed cell for the elastic constants (9 atoms, 150 k-points, 1 step): 9 s on 4 vCPUs (AMD EPYC).", "Together these used 12 vCPU-minutes."]}}